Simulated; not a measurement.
{"fragment": "MoCp(CO)2(NO)", "formula": "MoC7H5NO3", "covered_by": "CO*, 11 in the cell, or 6.6 a nm²", "abbreviations": {"Cp": "cyclopentadienyl, C5H5"}, "face": "Mo(321)", "about": "Part of a network of reactions for the thermal atomic layer deposition of Mo on itself. The slab was cut from the crystal at rev-vdW-DF2's lattice (a = 3.149 Å), and is 8.2 Å thick, with its lowest 45% of atoms held. It has narrow (110) terraces, between close-packed steps. In rev-vdW-DF2's tests of this slab with Cl, CO and an adatom, a finer k-mesh than the energies' moved an energy of adsorption by up to 0.02 eV (0.9%), a wider cell (where the site was the same) by 0.010 eV (0.5%), and more held layers by 0.007 eV (0.4%), where the percentages are of those energies' mean size.", "method": "Plane-wave PAW DFT in our DFT code. rev-vdW-DF2 made the structures and vibrations, from starts that learned potentials proposed, and r²SCAN+rVV10, optB88-vdW and RPBE are single points on those structures. optB88-vdW is close kin to rev-vdW-DF2, so their agreement shows little. RPBE has no dispersion, so it binds large fragments too weakly, to the slab and to each other. A star marks what is adsorbed. Energies are electronic, with no zero-point energy unless they say so. PET-MAD ran with D3 dispersion. The slab is Mo99, with its lowest 45 atoms held, in a cell of 1.67 nm² by 25 Å, with a dipole correction. Its k-mesh is 2×2 shifted for structures and 2×2 shifted for energies, which are extrapolated from a Gaussian smearing of 0.2 eV. Each energy had a search for lower electronic states. rev-vdW-DF2's also tested for a magnet, and the other methods have spin only where it found one. In a bond or a structure the slab's atoms are marked (s) and the layer's (l), and z is from the slab's highest atom under the layer alone. Atoms count as bonded within 1.22 times the sum of their covalent radii plus 0.1 Å, and hollows of different stacking aren't told apart. Wavenumbers are with the slab held still, so by the reduced mass the stretch of a bond to one of its atoms is too low, by up to about half where that atom is much the lighter. The layer is held still too, so the stretch of a heavy atom's bond to one of its light atoms can be several times too low. The layer's copies are spectators, and whatever the equation names is added to them. Every structure has that same count, which stay whole on the slab but are arranged anew, and its energy is taken against the layer alone, as its own search arranged it, which needn't be the lowest way. What is added can squeeze the spectators into the rest of a small cell, which can cost more than on a wide face at this coverage. Only a metal atom that is added, bare or in a complex, may bond to spectators, and not if one of its ligands is their like. Any other bond to one counts as another species, and so as another step. Whether such a layer would form, or last at a process's temperature, isn't tested here.", "the_layer_alone_in_rev-vdW-DF2": {"copies_by_their_bonds": {"C to 4 Mo; O to 1 Mo": 5, "C to 3 Mo; O to 2 Mo": 4, "C to 2 Mo; O to 1 Mo": 1, "C to 3 Mo; O to 1 Mo": 1}}, "known_errors": ["Against 9 binding energies of H, O and small molecules on Ru, Rh and Ir, derived from measurements, the mean absolute error was 0.33 eV (29% of the mean size) in rev-vdW-DF2, 0.49 (43%) in r²SCAN+rVV10, 0.33 (29%) in optB88-vdW and 0.29 (25%) in RPBE. In rev-vdW-DF2, all of them were too strong. RPBE's error is mostly that of NH₃ and two alkanes, which it binds too weakly or not at all. In rev-vdW-DF2, 7 differences between them of over 0.2 eV (0.61 on average) were 25% off, and 100% had the right sign. So rev-vdW-DF2 missed our pass mark (0.2 eV and 25%, with differences under 50% off and 85% right in sign). Trends between faces are barely tested. No measured case had a halogen, a precursor or a large ligand, or was on Mo or a compound.", "In all 26 whole reactions that were checked against tabulated enthalpies (of metal halides, carbonyls and RuO₄), all four methods put the way from the gaseous precursor to the film too far uphill, by a mean 1.6 to 1.9 eV a molecule (47% to 57% of the mean size). Their spread doesn't show this error, and how it's shared among the steps is unknown.", "That check is of clean faces. Among spectators only two values were checked, water's binding among O on Ru and CO's barrier to burning among O on Rh (with 0.44 of a layer, against the measured 0.5), and the mean absolute error was 0.18 eV (20% of the mean size) in rev-vdW-DF2, 0.33 (37%) in r²SCAN+rVV10, 0.18 (21%) in optB88-vdW and 0.27 (30%) in RPBE. These are too few for a pass.", "A lower arrangement may exist. A fragment that is no step's reactant has seldom had such a start.", "Of 161 random states and tops on covered faces, a search twice as long from another seed found one lower by over 0.1 eV for 29 (18%), by 1.12 eV at most, and only a higher one for 25. It found one for 1 of the 2 that had none.", "In 14 random cases with no spin in the narrower cells, VASP's r²SCAN+rVV10 gave the saddles' heights over their two ends within 0.008 eV of this program's on average (1.0% of their mean size), and 0.04 eV at worst."], "search": "The learned potential PET-MAD relaxed 56 starts, and then 32 changes to the lowest. The starts brought the free molecule down onto the layer or into a hole in it, or took its poses from the clean face, so a lower form may lie behind a barrier. Another learned potential relaxed the lowest again. DFT relaxed 4 of the proposed structures.", "reaction": "MoCp(CO)2(NO)(g) → MoCp(CO)2(NO)*", "its_energy_eV": {"covered": {"rev-vdW-DF2": -4.99, "r²SCAN+rVV10": -5.51, "optB88-vdW": -4.73, "RPBE": -1.5, "range": "4.01 eV, 96% of their mean size (0.78 eV without RPBE)", "signs": "agree"}, "clean": {"rev-vdW-DF2": -6.31, "r²SCAN+rVV10": -7.08, "optB88-vdW": -6.07, "RPBE": -3.28}}, "rise_from_the_clean_face_eV": {"rev-vdW-DF2": 1.32, "r²SCAN+rVV10": 1.56, "optB88-vdW": 1.33, "RPBE": 1.77, "range": "0.45 eV, 30% of their mean size (0.24 eV without RPBE)", "signs": "agree"}, "entrance": "PET-MAD pressed the molecule through the layer onto the slab and lifted it off in several ways, and DFT relaxed only the highest point of the lowest one or two, with the height of its centre held and springs that keep its bonds from stretching far, which can raise it. A point whose layer then moved by over 0.8 Å is passed over, so the easiest way in may be lower. It lay 3.9 Å from the slab, and at -0.30 eV against the free molecule in rev-vdW-DF2. So no clear barrier over the gas was seen, but the potential may hide one further in. The layer moved by up to 0.3 Å in that relaxation, so a point further in may lie higher.", "in_rev-vdW-DF2": {"bonded": "Mo to 5 Mo; C to 3 Mo; O to 2 Mo; C to 4 Mo; O to 3 Mo; N to 3 Mo; O to 1 Mo", "bonded_on_the_clean_face": "Mo to 5 Mo; C to 3 Mo; O to 2 Mo (×3); C to 4 Mo; N to 3 Mo", "bonds_to_the_slab_Å": {"Mo1–Mo(s)": [2.87, 2.96, 3.03, 3.12, 3.19], "C12–Mo(s)": [2.16, 2.16, 2.39], "O13–Mo(s)": [2.07, 2.26], "C14–Mo(s)": [2.23, 2.28, 2.3, 2.34], "O15–Mo(s)": [2.22, 2.23, 2.33], "N16–Mo(s)": [2.1, 2.1, 2.31], "O17–Mo(s)": [2.01]}, "own_bonds_Å": {"Mo1–C2": 2.35, "Mo1–C4": 2.32, "C2–C4": 1.42, "Mo1–C6": 2.33, "C4–C6": 1.43, "Mo1–C8": 2.37, "C6–C8": 1.42, "Mo1–C10": 2.38, "C2–C10": 1.43, "C8–C10": 1.43, "Mo1–C12": 2.15, "C12–O13": 1.39, "Mo1–C14": 2.04, "C14–O15": 1.4, "Mo1–N16": 2.07, "N16–O17": 1.4}, "bader_charge_e": -3.0, "bader_charges_e": {"Mo1": 1.29, "C2": -0.12, "C4": -0.12, "C6": -0.12, "C8": -0.11, "C10": -0.13, "C12": -0.35, "O13": -1.04, "C14": -0.44, "O15": -1.06, "N16": -0.75, "O17": -0.6}, "work_function_eV": {"the_layer_alone": 5.54, "with_it": 5.1}, "wavenumbers_cm-1": "69 93 105 146 158 161 179 223 240 307 317 326 332 361 375 399 435 438 457 472 503 530 550 585 591 593 820 823 835 851 863 884 900 915 928 930 999 1011 1054 1061 1114 1250 1352 1355 1414 1421 3136 3147 3151 3161 3185", "to_the_nearest_spectators_Å": ["H11–O(l) 2.32", "H11–O(l) 2.46", "O17–O(l) 2.91"], "structure_Å": "Mo1 0.00 0.00 1.13; C2 -0.79 -1.17 3.01; H3 -1.48 -2.00 2.90; C4 -1.14 0.20 3.14; H5 -2.14 0.62 3.13; C6 0.08 0.96 3.26; H7 0.15 2.04 3.34; C8 1.16 0.05 3.20; H9 2.22 0.31 3.22; C10 0.64 -1.27 3.04; H11 1.21 -2.19 3.01; C12 1.89 0.44 0.21; O13 3.04 0.25 0.96; C14 -1.25 -1.22 0.07; O15 -2.00 -2.35 0.45; N16 -0.88 1.81 0.64; O17 -1.44 2.72 1.54; Mo(s) 0.09 -0.79 -1.80; Mo(s) -1.93 0.77 -0.85; Mo(s) 0.57 2.13 -0.85; Mo(s) 2.36 -1.66 -0.05; Mo(s) 0.18 -2.93 -0.12; Mo(s) 2.49 0.55 -1.87; Mo(s) 4.71 -0.12 -0.21; Mo(s) -2.28 -2.13 -1.75; Mo(s) -2.17 -4.48 -0.19; Mo(s) -1.73 3.82 -0.12; O(l) 3.16 -2.80 1.90; O(l) 0.35 -4.17 1.83; O(l) -2.77 5.26 1.02"}, "doubts": ["Some of these results are doubtful; see the notes after them."], "notes_on_the_results": {"doubts": ["On PET-MAD 11 of 64 starts of MoCp(CO)2(NO)* on the clean face broke up, so it may split as it lands. Its state is only the lowest that stayed whole."]}, "run_times": ["a search for a fragment's layers with the learned potential PET-MAD (161 atoms): 7,889 s on 16 vCPUs (Intel Xeon).", "anneals by molecular dynamics, and relaxations with a learned potential, and not DFT (121 atoms): 131 s on one shared H100.", "relaxations with a learned potential, and not DFT, 2 runs (121 to 138 atoms): 2 to 4 s each on one shared H100.", "rev-vdW-DF2 relaxation of a slab in our DFT code, 8 runs (121 to 138 atoms): 196 to 1,344 s each on 16 vCPUs (AMD EPYC, Intel Xeon).", "rev-vdW-DF2 single point on a slab in our DFT code, with a search for lower electronic states, 6 runs (121 to 138 atoms): 66 to 2,987 s each on 16 vCPUs (AMD EPYC, Intel Xeon).", "a search for a fragment's poses with the learned potential PET-MAD (116 atoms): 891 s on 16 vCPUs (AMD EPYC).", "a search for a fragment's poses among spectators with the learned potential PET-MAD (138 atoms): 1,408 s on 16 vCPUs (Intel Xeon).", "r²SCAN+rVV10 single point on a slab in our DFT code, with a search for lower electronic states, 4 runs (121 to 138 atoms): 270 to 413 s each on 16 vCPUs (AMD EPYC).", "optB88-vdW single point on a slab in our DFT code, with a search for lower electronic states, 4 runs (121 to 138 atoms): 76 to 120 s each on 16 vCPUs (AMD EPYC, Intel Xeon).", "RPBE single point on a slab in our DFT code, with a search for lower electronic states, 4 runs (121 to 138 atoms): 57 to 117 s each on 16 vCPUs (AMD EPYC, Intel Xeon).", "rev-vdW-DF2 force constants of an adsorbate by finite differences in our DFT code, 3 runs (138 atoms): 1,670 to 3,298 s each on 16 vCPUs (AMD EPYC, Intel Xeon).", "rev-vdW-DF2 relaxation with a molecule's height held in our DFT code, with the learned potential PET-MAD choosing the steps, 2 runs (138 atoms): 517 to 599 s each on 16 vCPUs (AMD EPYC)."]}